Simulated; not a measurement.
{"step": "CH3CH2CH3* → CH3CH2CH2* + H*", "face": "ZrSi₂(021)", "about": "Part of a network of reactions for the thermal atomic layer deposition of ZrSi2 on itself. The slab was cut from the crystal at rev-vdW-DF2's lattice (a = 3.698, b = 14.789, c = 3.674 Å), and is 8.9 Å thick, with its lowest 56% of atoms held and Si outermost. In rev-vdW-DF2 it had the lowest surface energy, by only 2.8%, of 36 endings of 9 low-index faces that aren't polar, each in its smallest cell, at chemical potentials midway between those of the film's equilibria with its two neighbouring solids. In rev-vdW-DF2's tests of this slab with Cl, CO and an adatom, a finer k-mesh than the energies' moved an energy of adsorption by up to 0.02 eV (1.3%), a wider cell (where the site was the same) by 0.03 eV (2.3%), and more held layers by 0.10 eV (7.1%), where the percentages are of those energies' mean size. By rev-vdW-DF2's static energies this ending would take up more Si even at the film's Si-poor limit, so a lone fragment here binds to a face that would probably be partly covered.", "method": "Plane-wave PAW DFT in our DFT code. rev-vdW-DF2 made the structures and vibrations, from starts that learned potentials proposed, and r²SCAN+rVV10, optB88-vdW and RPBE are single points on those structures. optB88-vdW is close kin to rev-vdW-DF2, so their agreement shows little, and RPBE has no dispersion, so it binds large fragments too weakly. A star marks what is adsorbed. Each fragment is alone in its cell on a clean face, where a film that grows is crowded and rough. Energies are electronic, with no zero-point energy unless they say so. The slab is Zr18Si36, with its lowest 30 atoms held, in a cell of 0.92 nm² by 27.5 Å, with a dipole correction. Its k-mesh is 2×2 shifted for structures and 3×3 for energies, which are extrapolated from a Gaussian smearing of 0.2 eV. Each energy had a search for lower electronic states. rev-vdW-DF2's also tested for a magnet, and the other methods have spin only where it found one. Wavenumbers are with the slab held still, so by the reduced mass the stretch of a bond to one of its atoms is too low, by up to about half where that atom is much the lighter. Reactants and products are each at their lowest found, and apart, from runs that aren't among those timed here. Free molecules and solids were relaxed in rev-vdW-DF2 too, in cells and meshes of their own, and each method has one cutoff for them and the slab. Atoms count as bonded within 1.22 times the sum of their covalent radii plus 0.1 Å, and hollows of different stacking aren't told apart.", "search": "The learned potential PET-MAD began 18 scans and 40 guesses with the bonds half made, and refined the lowest, which it also tried at 24 other places. Another learned potential climbed from 32 copies of the lowest tops. DFT tried 2 of the lowest paths, and a lower one may exist. Moves between sites and conformers are taken to be faster than the step. One calculator jumped between all these structures, which is the likely cause of any warning on its trajectory's energy.", "known_errors": ["Against 15 barriers of small molecules on Ru, Rh, Ir and NiAl, derived from measurements (three are those of functionals that match molecular beams, one of them RPBE), the mean absolute error was 0.41 eV (46% of the mean size) in rev-vdW-DF2, 0.50 (55%) in r²SCAN+rVV10, 0.35 (39%) in optB88-vdW and 0.16 (18%) in RPBE. On average rev-vdW-DF2 put the 7 from the gas 0.56 eV (77%) too low, the 5 splittings on the surface 0.29 eV (31%) too low and the 3 recombinations 0.28 eV (22%) too high. In rev-vdW-DF2, 29 differences between them of over 0.2 eV (0.87 on average) were 58% off, and 86% had the right sign. So rev-vdW-DF2 missed our pass mark (0.2 eV and 25%, with differences under 50% off and 85% right in sign). RPBE met it. Trends between faces are barely tested. No measured case had a halogen, a precursor or a large ligand, or was on Mo or a silicide.", "A random 162 steps were searched again on PET-MAD alone, about three times as hard and from another seed. In rev-vdW-DF2 its top was over 0.1 eV lower (about 14% of a typical barrier) in 24, and that much higher in 11. Only 10 of the lower ones were converged saddles that lead to the products, and those were at most 0.5 eV lower.", "As a test of the program alone, VASP made r²SCAN+rVV10 single points on the same structures for 1099 steps of smaller fragments without spin. Its barriers differed from our DFT code's by a mean 0.004 eV (0.6% of their mean size), and by at most 0.03."], "outcome": "The top is a saddle that was converged on DFT's forces, with a negative curvature along its mode. DFT relaxations from its two sides gave the structures before and after it. Those could stop at 0.05 eV/Å, so either may be a shelf and no true minimum.", "top_above_the_reactants_eV": {"rev-vdW-DF2": 1.29, "r²SCAN+rVV10": 1.35, "optB88-vdW": 1.34, "RPBE": 1.55, "range": "0.26 eV, 19% of their mean size (0.06 eV without RPBE)"}, "top_above_the_free_molecule_eV": {"rev-vdW-DF2": 0.99, "r²SCAN+rVV10": 1.04, "optB88-vdW": 0.97, "RPBE": 1.76, "range": "0.79 eV, 66% of their mean size (0.07 eV without RPBE)", "signs": "agree"}, "reaction_energy_eV": {"rev-vdW-DF2": -0.76, "r²SCAN+rVV10": -0.93, "optB88-vdW": -0.69, "RPBE": -0.47, "range": "0.46 eV, 65% of their mean size (0.24 eV without RPBE)", "signs": "agree"}, "rates": {"about": "By transition-state theory, at kT/h over the highest in free energy of the top and the two sides, with no tunnelling, diffusion or count of equivalent paths. Where two fragments meet, a constant is per site, and is to be multiplied by both coverages. The adsorbate's atoms vibrate harmonically on a rigid slab, with imaginary modes and those under 50 cm⁻¹ raised to that, which understates the entropy of what is loosely bound.", "°C": [200, 300, 400], "forward": {"rev-vdW-DF2_zero_point_change_to_the_top_eV": -0.15, "rev-vdW-DF2_prefactor_over_the_top_at_300_°C_per_s": "3.5e+11", "log10_rate_constant_per_s": {"rev-vdW-DF2": [-0.6, 1.5, 3.0], "r²SCAN+rVV10": [-1.2, 1.0, 2.6], "optB88-vdW": [-1.1, 1.1, 2.7], "RPBE": [-3.3, -0.7, 1.1], "range": [2.7, 2.2, 1.9], "range_without_RPBE": [0.6, 0.5, 0.4]}}, "backward": {"rev-vdW-DF2_zero_point_change_to_the_top_eV": -0.05, "rev-vdW-DF2_prefactor_over_the_top_at_300_°C_per_s": "1.4e+13", "log10_rate_constant_per_s": {"rev-vdW-DF2": [-8.2, -4.5, -1.8], "r²SCAN+rVV10": [-10.7, -6.5, -3.5], "optB88-vdW": [-8.0, -4.3, -1.6], "RPBE": [-7.9, -4.2, -1.6], "range": [2.8, 2.3, 1.9], "range_without_RPBE": [2.7, 2.2, 1.9]}}, "from_the_gas": {"about": "Of an ideal gas that is trapped at every collision, and then either leaves or takes this step, on 15 sites a nm².", "collisions_per_site_and_s_at_10_Pa": [12000.0, 11000.0, 10000.0], "log10_chance_per_collision": {"rev-vdW-DF2": [-13.0, -11.3, -10.0], "r²SCAN+rVV10": [-13.5, -11.7, -10.4], "optB88-vdW": [-12.8, -11.1, -9.9], "RPBE": [-21.2, -18.0, -15.7], "range": [8.4, 6.9, 5.8], "range_without_RPBE": [0.7, 0.6, 0.5]}}}, "in_rev-vdW-DF2": {"apart": {"CH3CH2CH3*": "no bond to the slab", "CH3CH2CH2*": "C to 1 Si and 1 Zr; H to 1 Zr", "H*": "H to 1 Si and 1 Zr"}, "along_the_path": {"before": {"eV_against_the_top_on_the_structures_mesh": -1.25, "parting_C8–H9_Å": 1.1, "bonded": "no bond to the slab"}, "top": {"eV_against_the_top_on_the_structures_mesh": 0.0, "parting_C8–H9_Å": 1.75, "bonded": "C to 1 Zr; H to 1 Si and 1 Zr"}, "after": {"eV_against_the_top_on_the_structures_mesh": -0.12, "parting_C8–H9_Å": 2.27, "bonded": "C to 1 Zr; H to 1 Si and 1 Zr"}}, "at_the_top": {"bonds_to_the_slab_Å": {"C8–Zr(s)": [2.56], "H9–Si(s)": [1.66], "H9–Zr(s)": [2.03]}, "own_bonds_Å": {"C1–C5": 1.53, "C5–C8": 1.53}, "bader_charge_e": -0.77, "bader_charges_e": {"C1": 0.03, "C5": 0.05, "C8": -0.31}, "work_function_eV": {"clean": 4.95, "with_it": 4.71}, "d_band_centre_of_the_bonded_atoms_when_clean_eV": 1.31, "largest_move_of_a_slab_atom_Å": 0.25, "wavenumbers_cm-1": "341i 33 69 96 127 214 233 341 393 733 769 863 890 967 982 1031 1080 1140 1239 1298 1337 1358 1403 1429 1439 1446 2856 2914 2921 2942 2980 2991 3001", "structure_Å": "C1 0.00 0.00 3.11; H2 0.83 -0.05 2.39; H3 0.28 0.73 3.89; H4 -0.09 -0.99 3.57; C5 -1.31 0.41 2.43; H6 -2.12 0.44 3.18; H7 -1.60 -0.39 1.72; C8 -1.22 1.77 1.72; H9 -0.15 1.08 0.52; H10 -0.35 2.36 2.06; H11 -2.12 2.38 1.89; Zr(s) -1.44 1.87 -0.82; Si(s) 0.84 0.34 -0.60"}}, "notes": ["In RPBE the reactant lies above the free molecule at this structure, so that method's rates here mean little.", "No barrier was sought between the gas and its adsorbed state."], "run_times": ["a search for a fragment's poses with the learned potential PET-MAD (65 atoms): 439 s on 16 vCPUs (Intel Xeon).", "a search for a step's saddles with the learned potential PET-MAD (65 atoms): 1,880 s on 16 vCPUs (Intel Xeon).", "rev-vdW-DF2 search for a saddle and its ends in our DFT code, with the learned potential PET-MAD choosing the steps (65 atoms): 484 s on 16 vCPUs (AMD EPYC).", "rev-vdW-DF2 relaxation of a slab in our DFT code (54 atoms): 18 s on 16 vCPUs (AMD EPYC).", "rev-vdW-DF2 single point on a slab in our DFT code, with a search for lower electronic states, 3 runs (54 to 65 atoms): 10 to 330 s each on 16 vCPUs (AMD EPYC, Intel Xeon).", "r²SCAN+rVV10 single point on a slab in our DFT code, with a search for lower electronic states, 2 runs (54 to 65 atoms): 119 to 227 s each on 16 vCPUs (Intel Xeon).", "optB88-vdW single point on a slab in our DFT code, with a search for lower electronic states, 2 runs (54 to 65 atoms): 35 to 75 s each on 16 vCPUs (AMD EPYC, Intel Xeon).", "RPBE single point on a slab in our DFT code, with a search for lower electronic states, 2 runs (54 to 65 atoms): 21 to 42 s each on 16 vCPUs (AMD EPYC, Intel Xeon).", "searches for saddles and their ends with a learned potential, and not DFT (65 atoms): 33 s on one shared H100.", "rev-vdW-DF2 force constants of an adsorbate by finite differences in our DFT code, 2 runs (65 atoms): 431 to 557 s each on 16 vCPUs (AMD EPYC, Intel Xeon)."]}